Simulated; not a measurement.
{"formula": "Ca4TaN4", "space_group": "P-1", "property": "magnetic ground state among collinear orders", "method": {"name": "r²SCAN", "program": "dft", "known_error": "On insulators without a U in our tests, it told rightly whether a magnet has a net moment or is an antiferromagnet in 124 of 135, missed measured ordered moments by 0.4 μB on average, and gave an order to 9 of 22 that really have none. Its competing phases and elements may have used any of our builds. Put on one zero, their energies agreed within 0.13 meV per atom in nine of ten, but about one magnetic run in fifty ended in another state."}, "notes": ["The moments are spins alone, and a site's is that within a sphere whose radius is about 0.4 of its atom's shortest bond.", "A label such as Ca1 counts that element's sites, in the structure's order.", "The values leave out spin–orbit coupling."], "caution": "Some of these results are doubtful; see the notes after them.", "values": {"magnetic_order": "antiferromagnetic", "kind_of_order_is_decided_in_this_method": true, "net_moment_μB_per_formula_unit": 0.0, "site_moments_μB": {"Ca1": [0.04, -0.04], "Ca2": [0.03, -0.03], "Ca3": [0.01, -0.01], "Ca4": [0.04, -0.04], "Ta": [0.01, -0.01], "N1": [0.02, -0.02], "N2": [0.02, -0.02], "N3": [0.01, -0.01]}, "list_of_orders": [{"order": "the ground state's order (spins opposed in none of the Ca4–Ca4 pairs at 3.32 Å, all at 3.33 Å, none of the Ca1–Ca2 pairs at 3.35 Å, half at 4.93 Å, none of the Ca1–Ca4 pairs at 4.94 Å and all at 5.01 Å)", "energy_meV_per_magnetic_atom": -5.9}, {"order": "spins opposed in all of the Ca4–Ca4 pairs at 3.32 Å, none at 3.33 Å, none of the Ca1–Ca2 pairs at 3.35 Å, half at 4.93 Å, none of the Ca1–Ca4 pairs at 4.94 Å and all at 5.01 Å", "energy_meV_per_magnetic_atom": -5.7}, {"order": "spins opposed in none of the Ca4–Ca4 pairs at 3.32 Å, all at 3.33 Å, none of the Ca1–Ca2 pairs at 3.35 Å, half of the Ca2–Ca3 pairs at 3.38 Å, half of the Ca1–Ca2 pairs at 4.93 Å, none of the Ca1–Ca4 pairs at 4.94 Å and all at 5.01 Å", "energy_meV_per_magnetic_atom": -5.4}, {"order": "parallel spins", "energy_meV_per_magnetic_atom": 0}]}, "structure": {"cell": {"a": 6.036, "b": 6.044, "c": 9.164, "alpha": 72.17, "beta": 82.17, "gamma": 69.2}, "sites": [["Ca", "2i", 0.2401, 0.4537, 0.1017], ["Ca", "2i", 0.2565, 0.8832, 0.3044], ["Ca", "2i", 0.2377, 0.2637, 0.5125], ["Ca", "2i", 0.2554, 0.0336, 0.9198], ["Ta", "2i", 0.2809, 0.6512, 0.7386], ["N", "2i", 0.0256, 0.7872, 0.8766], ["N", "2i", 0.166, 0.6602, 0.5489], ["N", "2i", 0.4728, 0.3278, 0.8709], ["N", "2i", 0.4817, 0.8631, 0.7017]], "relaxed_in": "r²SCAN", "starting_structure": "a calculated one from the Open Quantum Materials Database"}, "ground_state": {"method": "r²SCAN", "program": "dft", "energy_above_hull_meV_per_atom": 0}, "notes_on_the_results": {"notes": ["By their coarse meshes of k-points, the list's energies can be several meV off.", "Spins are parallel out to 3.32 Å, and opposed in all of the Ca4–Ca4 pairs at 3.33 Å and in none of the Ca1–Ca2 pairs at 3.35 Å. Each spin is spread over several atoms or lies between them. The spin density's absolute value adds up to 0.89 μB per formula unit, and the moments within atomic spheres, without their signs, to 0.18. The state that counts as parallel spins has a net moment of 1.00 μB per formula unit.", "This is the lowest state found from 18 collinear starts. The list's distances and energies, per magnetic atom, are from rougher runs with fewer k-points, on the structure relaxed from parallel spins. With the full k-points, and relaxed only where that promised a gain, this state lies 5.7 meV per magnetic atom below parallel spins. Relaxing this order promised next to no gain, so its structure is the one to which the parallel start relaxed. Most of the moment lies outside the spheres of the atoms that count as magnetic, so these energies aren't couplings between those atoms' spins. The list leaves out the starts that lost their opposed spins, or that were compared only on other k-points, and some higher states. The atoms that count as magnetic here are 3/4 of the Ca.", "Another opposed order of its spins, which wasn't relaxed, may lie as low, and would have somewhat different moments and bands."]}}